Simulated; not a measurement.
{"formula": "Zr3SiC", "space_group": "Cmcm", "property": "plasma frequency and Fermi velocity", "method": {"name": "r²SCAN", "program": "The DFT code and BoltzTraP2 26.3.1", "known_error": "In our tests on 28 metals, its plasma frequencies missed the measured ones by 13% in the median and were mostly too high, most of all in the magnets Fe and FeSn, at 1.7 and 2.6 times the measured."}, "notes": ["BoltzTraP2 interpolated the bands from 551 irreducible k-points. The sums over the Fermi surface are at 300 K, without spin–orbit coupling. The plasma frequency is Drude's, unscreened. All electrons are taken to have one mean free path λ, which isn't calculated. Correlations that make electrons heavier are left out."], "structure": {"cell": {"a": 3.491, "b": 11.212, "c": 8.821}, "sites": [["Zr", "4c", 0, 0.0583, 0.25], ["Zr", "8f", 0, 0.3689, 0.0512], ["Si", "4c", 0, 0.7489, 0.25], ["C", "4a", 0, 0, 0]], "relaxed_in": "r²SCAN", "starting_structure": "a calculated one from the Alexandria database"}, "values": {"plasma_frequency_eV": 3.78, "rms_fermi_velocity_1e5_m_per_s": 4.3, "resistivity_times_mean_free_path_1e-16_ohm_m2": 15.2, "lowest_plasma_frequency_eV": 2.93, "highest_plasma_frequency_eV": 5.02, "resistivity_times_mean_free_path_along_best_axis_1e-16_ohm_m2": 8.97, "resistivity_times_mean_free_path_along_worst_axis_1e-16_ohm_m2": 24.9}, "ground_state": {"method": "r²SCAN", "program": "dft", "energy_above_hull_meV_per_atom": 29, "magnetic_order": "none"}, "notes_on_the_results": {"notes": ["The plasma frequency is 5.02 eV along a, 3.01 along c and 2.93 along b, with a root mean square of 3.78.", "The resistivity times λ is 8.97 × 10⁻¹⁶ Ω m² along a, 22.1 along c and 24.9 along b, with a harmonic mean of 15.2."]}, "run_times": {"this_property": ["r²SCAN single point with band energies, 5 runs (10 atoms, 288 k-points): from 6 s (bands at 88 k-points) to 14 s (bands at 320 k-points) on 16 vCPUs (AMD EPYC), summing to 54 s.", "BoltzTraP2, band interpolation and Boltzmann transport, 3 runs (10 atoms): from 2 s (6 bands, 88 irreducible k-points) to 4 s (7 bands, 551 irreducible k-points) on 4 vCPUs (Intel Xeon), summing to 8 s.", "Together these used 15 vCPU-minutes."]}}